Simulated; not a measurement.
{"formula": "Sr4RhTi3O12", "space_group": "C2/m", "property": "magnetic moments under pressure", "method": {"name": "r²SCAN, from cells of slightly less and more volume with the shape and atoms relaxed, at 0 K", "program": "dft", "known_error": "In our tests of r²SCAN on three strongly magnetic metals, the net moment's fall with pressure was within 12% of the measured one in two of them, but three times too small in YFe₂, and in 29 crystals whose d ln m/d ln V was 1 or more, another meta-GGA found no magnetic order in half, and typically differed by a factor of two in the rest."}, "notes": ["The remaining notes are on the crystal's structure and ground state.", "Without a U, r²SCAN can turn an insulating oxide or halide with moments into a metal.", "r²SCAN can give a metal moments that are too large, or that the real one lacks, and can choose the wrong order."], "caution": "Some of these results are doubtful; see the notes after them.", "structure": {"cell": {"a": 7.782, "b": 7.837, "c": 7.823, "beta": 90.02}, "sites": [["Sr", "8j", 0.2497, 0.2501, 0.2517], ["Rh", "2a", 0, 0, 0], ["Ti", "2b", 0, 0.5, 0], ["Ti", "2c", 0, 0, 0.5], ["Ti", "2d", 0, 0.5, 0.5], ["O", "4g", 0, 0.2528, 0], ["O", "4h", 0, 0.2508, 0.5], ["O", "4i", 0.0211, 0, 0.7463], ["O", "4i", 0.2502, 0, 0.4803], ["O", "4i", 0.2507, 0, 0.0209], ["O", "4i", 0.4804, 0, 0.7498]], "relaxed_in": "r²SCAN", "starting_structure": "a guess, made by putting other elements into another crystal's structure, and relaxing or resizing it with learned potentials"}, "values": {"log_moment_slope_with_log_volume": null, "hydrostatic_bulk_modulus_GPa": null}, "ground_state": {"method": "r²SCAN", "program": "dft", "energy_above_hull_meV_per_atom": 3, "magnetic_order": "ferromagnetic"}, "notes_on_the_results": {"notes": ["Under pressure the cell has a strain that costs next to nothing, so no slope is given.", "Its elastic constants didn't settle whether the structure is mechanically stable, and these results are for it with its symmetry kept.", "The remaining notes are on the crystal's structure and ground state.", "The crystal's relaxation began in space group P-1 with 20 atoms in the primitive cell, and ended within 0.03 Å of the higher symmetry of space group C2/m.", "The ground state's Fermi level lies about 0.6 eV below a gap of about 1.0 eV, with 1 hole between them for every 20 atoms.", "The ground state leaves out spin–orbit coupling, which is strong on Rh, and can change or remove the moments, and with them the order and any gap."]}, "run_times": {"this_property": ["r²SCAN relaxation in a fixed cell, 7 runs (20 atoms, 378 k-points, spin-polarised): from 80 s (1 step) to 8.6 min (23 steps) on 16 vCPUs (AMD EPYC), summing to 30 min."]}}